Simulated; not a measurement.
{"formula": "AlTe", "space_group": "P-3m1", "property": "relaxed structure and formation energy", "method": {"name": "r²SCAN+rVV10", "program": "dft", "known_error": "On layered crystals in our tests, it missed measured formation enthalpies by 0.08 eV per atom and volumes by 1.9% on average. Its competing phases and elements may have used any of our builds. Put on one zero, their energies agreed within 0.13 meV per atom in nine of ten, but about one magnetic run in fifty ended in another state."}, "notes": ["The values with spin–orbit coupling rest on a further run, with no atom moved. All the others leave it out.", "The hull is built from a list of measured and predicted phases of these elements, in the same method. Most of those were relaxed by a learned potential and then loosely by DFT, which in a few left the potential's cell as it was.", "The formation energy is relative to fcc Al and trigonal Te.", "Without spin–orbit coupling, a narrow gap in r²SCAN+rVV10 of a compound of Sb, Te, Hg or Tl can be too wide as well as too narrow."], "structure": {"cell": {"a": 4.101, "c": 8.633}, "sites": [["Al", "2c", 0, 0, 0.1476], ["Te", "2d", "1/3", "2/3", 0.2928]], "relaxed_in": "r²SCAN+rVV10", "before_relaxation": {"source": "a calculated one from the Alexandria database", "space_group": "C2/m", "cell": {"a": 7.162, "b": 4.136, "c": 9.525, "beta": 91.69}, "sites": [["Al", "4i", 0.0055, 0, 0.1344], ["Te", "4i", 0.3227, 0, 0.7322]]}}, "values": {"formation_energy_eV_per_atom": -0.435, "energy_above_hull_meV_per_atom": 6, "cohesive_energy_eV_per_atom": 3.56, "band_gap_eV": 1.13, "gap_is_direct": false, "least_direct_gap_eV": 1.93, "density_g_per_cm3": 4.08, "volume_Å3_per_atom": 31.43, "magnetic_order": "none", "formation_energy_with_spin_orbit_eV_per_atom": -0.426, "band_gap_with_spin_orbit_eV": 1.06, "least_direct_gap_with_spin_orbit_eV": 1.88, "dimensions_of_bonding": 2, "is_polar": false, "nearest_neighbours_Å": {"Al–Al": 2.55, "Al–Te": 2.68}, "neighbours": {"Al": "1 Al at 2.55 Å and 3 Te at 2.68 Å [AlTe₃, with angles of 100°]", "Te": "3 Al at 2.68 Å"}, "lowest_mixture_of_other_formulas": [{"formula": "Al7Te10", "space_group": "R32", "share_of_atoms": 0.85, "formation_energy_eV_per_atom": -0.52, "structure_is_from": "the Materials Project"}, {"formula": "Al", "share_of_atoms": 0.15}], "energy_above_that_mixture_meV_per_atom": 6}, "notes_on_the_results": {"notes": ["DFT reaches this structure both by itself and after a learned potential has taken the relaxation's first steps. No distortion of lower symmetry was looked for, except any that an order of spins or orbitals brings, so the crystal may be unstable against one.", "The crystal's relaxation began in space group C2/m with 4 atoms in the primitive cell, and ended within 0.03 Å of the higher symmetry of space group P-3m1.", "Through its 3 Te, Al shares corners with 6 Al (Al–Te–Al 100°).", "The strongest bonds, judged by their lengths, form layers, and the shortest contact between those is Te–Te at 4.29 Å.", "Another structure of this formula, one built by analogy with a form of GaTe, in space group C2/m, lies 3 meV per atom below the crystal, which counts as a tie, and has nearly the same volume.", "No moments survive from a start with parallel spins.", "The band gap is indirect, from A to L. The least direct gap lies at A."]}, "run_times": {"relaxation_and_ground_state": ["The learned potential PET-MAD, first guess at the structure, which DFT may not use (4 atoms): 11 s on 4 vCPUs (Intel Xeon).", "r²SCAN+rVV10 single point, 3 runs (4 atoms): from 5 s (50 k-points) to 8 s (72 k-points, spin-polarised) on 4 vCPUs, summing to 20 s.", "r²SCAN+rVV10 relaxation, 4 runs (4 atoms): from 7 s (72 k-points, 2 steps) to 11 s (72 k-points, 8 steps) on 4 vCPUs (AMD EPYC), summing to 36 s.", "r²SCAN+rVV10 relaxation (4 atoms, 324 k-points, 7 steps): 8 s on 16 vCPUs (AMD EPYC).", "r²SCAN+rVV10 single point with band energies, 2 runs (4 atoms, 72 k-points): 6 s (bands at 37 k-points) and 8 s (bands at 132 k-points) on 4 vCPUs (AMD EPYC).", "r²SCAN+rVV10+SOC single point with band energies (4 atoms, 50 k-points, bands at 11 k-points): 8 s on 4 vCPUs (AMD EPYC).", "Together these used 8.1 vCPU-minutes."]}}